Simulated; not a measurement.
{"formula": "ZnGeN2", "space_group": "Pna2_1", "property": "Raman spectrum", "method": {"name": "harmonic modes at Γ, from force constants, Born charges and Raman tensors by perturbation theory in r²SCAN, with Placzek's formula for a powder's areas at 532 nm and 300 K, off resonance", "program": "The DFT code, with our own scripts for the modes, their symmetries and their areas", "known_error": "In our tests on 40 insulators, half of 110 measured Raman lines were met within 1.4%, and nine in ten within 7%; the line of largest area was the one that is measured strongest in 8 of 10 crystals (whose spectra we took from memory), and no efficiency was set against a measured one."}, "notes": ["Strongest means of largest area. Widths aren't calculated, and a narrow line may stand taller.", "Only a few kinds of bond are examined in naming a mode's motion, so it may also stretch others.", "The remaining notes are on the crystal's structure and ground state.", "The gap in r²SCAN is typically 20 to 30% too narrow, by our tests."], "caution": "Some of these results are doubtful; see the notes after them.", "structure": {"cell": {"a": 5.447, "b": 6.425, "c": 5.188}, "sites": [["Zn", "4a", 0.0837, 0.1246, 0], ["Ge", "4a", 0.0767, 0.6254, 0.0008], ["N", "4a", 0.0661, 0.61, 0.3595], ["N", "4a", 0.0979, 0.1403, 0.3929]], "relaxed_in": "r²SCAN", "starting_structure": "a measured one from the Crystallography Open Database"}, "values": {"lines_allowed_by_symmetry": 45, "strongest_line_cm-1": 612, "strongest_line_percent_of_area": 77, "strongest_line_efficiency_1e-9_per_cm_per_sr": 410, "total_efficiency_1e-9_per_cm_per_sr": 530, "lines": [{"frequency_cm-1": 131, "symmetry": "A2", "area_percent_of_strongest": "<1", "kinetic_energy_and_motion": "Zn 65%, Ge 25%"}, {"frequency_cm-1": 132, "symmetry": "A1", "area_percent_of_strongest": 1, "kinetic_energy_and_motion": "Zn 73%, Ge 19%"}, {"frequency_cm-1": 132, "symmetry": "B1", "area_percent_of_strongest": "<1", "kinetic_energy_and_motion": "Zn 63%, Ge 26%"}, {"frequency_cm-1": 158, "symmetry": "A2", "area_percent_of_strongest": "<1", "kinetic_energy_and_motion": "Zn 93%"}, {"frequency_cm-1": 163, "symmetry": "B1", "area_percent_of_strongest": "<1", "kinetic_energy_and_motion": "Zn 76%, Ge 19%"}, {"frequency_cm-1": 165, "symmetry": "B2", "area_percent_of_strongest": "<1", "kinetic_energy_and_motion": "Zn 79%, Ge 16%"}, {"frequency_cm-1": 168, "symmetry": "A1", "area_percent_of_strongest": "<1", "kinetic_energy_and_motion": "Zn 82%"}, {"frequency_cm-1": 182, "symmetry": "A2", "area_percent_of_strongest": "<1", "kinetic_energy_and_motion": "Zn 47%, Ge 45%"}, {"frequency_cm-1": 187, "symmetry": "A1", "area_percent_of_strongest": 2, "kinetic_energy_and_motion": "Ge 68%, Zn 24%"}, {"frequency_cm-1": 188, "symmetry": "B2", "area_percent_of_strongest": "<1", "kinetic_energy_and_motion": "Zn 96%"}, {"frequency_cm-1": 197, "symmetry": "A2", "area_percent_of_strongest": "<1", "kinetic_energy_and_motion": "Ge 51%, Zn 44%"}, {"frequency_cm-1": 203, "symmetry": "B1", "area_percent_of_strongest": "<1", "kinetic_energy_and_motion": "Zn 56%, Ge 39%"}, {"frequency_cm-1": 218, "symmetry": "A1", "area_percent_of_strongest": "<1", "kinetic_energy_and_motion": "Zn 52%, Ge 43%"}, {"frequency_cm-1": 233, "symmetry": "B2", "area_percent_of_strongest": "<1", "kinetic_energy_and_motion": "Zn 52%, Ge 44%"}, {"frequency_cm-1": 263, "symmetry": "A2", "area_percent_of_strongest": "<1", "kinetic_energy_and_motion": "Ge 57%, Zn 34%"}, {"frequency_cm-1": 264, "symmetry": "B1", "area_percent_of_strongest": "<1", "kinetic_energy_and_motion": "Ge 60%, Zn 32%"}, {"frequency_cm-1": 299, "symmetry": "B2", "area_percent_of_strongest": "<1", "kinetic_energy_and_motion": "Ge 80%"}, {"frequency_cm-1": 300, "symmetry": "A1", "area_percent_of_strongest": "<1", "kinetic_energy_and_motion": "Ge 77%, Zn 18%"}, {"frequency_cm-1": 320, "symmetry": "B2", "area_percent_of_strongest": "<1", "kinetic_energy_and_motion": "Ge 79%"}, {"frequency_cm-1": 329, "symmetry": "A2", "area_percent_of_strongest": "<1", "kinetic_energy_and_motion": "Ge 87%"}, {"frequency_cm-1": 333, "symmetry": "B1", "area_percent_of_strongest": "<1", "kinetic_energy_and_motion": "Ge 70%, Zn 23%"}, {"frequency_cm-1": 459, "symmetry": "A2", "area_percent_of_strongest": "<1", "kinetic_energy_and_motion": "N 93%"}, {"frequency_cm-1": 467, "symmetry": "B1", "area_percent_of_strongest": "<1", "kinetic_energy_and_motion": "N 90%"}, {"frequency_cm-1": 467, "symmetry": "A1", "area_percent_of_strongest": 2, "kinetic_energy_and_motion": "N 93%"}, {"frequency_cm-1": 477, "symmetry": "A1", "area_percent_of_strongest": "<1", "kinetic_energy_and_motion": "N 89%"}, {"frequency_cm-1": 496, "symmetry": "B1", "area_percent_of_strongest": "<1", "kinetic_energy_and_motion": "N 90%"}, {"frequency_cm-1": 504, "symmetry": "B2", "area_percent_of_strongest": "<1", "kinetic_energy_and_motion": "N 91%"}, {"frequency_cm-1": 534, "symmetry": "B2", "area_percent_of_strongest": "<1", "kinetic_energy_and_motion": "N 94%"}, {"frequency_cm-1": 539, "symmetry": "A2", "area_percent_of_strongest": "<1", "kinetic_energy_and_motion": "N 97%"}, {"frequency_cm-1": 567, "symmetry": "A2", "area_percent_of_strongest": 3, "kinetic_energy_and_motion": "N 90%; stretches Ge–N"}, {"frequency_cm-1": 578, "symmetry": "A1", "area_percent_of_strongest": 3, "kinetic_energy_and_motion": "N 84%; stretches Ge–N"}, {"frequency_cm-1": 588, "symmetry": "B1", "area_percent_of_strongest": "<1", "kinetic_energy_and_motion": "N 89%; stretches Ge–N"}, {"frequency_cm-1": 605, "symmetry": "B2", "area_percent_of_strongest": "<1", "kinetic_energy_and_motion": "N 86%; stretches Ge–N"}, {"frequency_cm-1": 612, "symmetry": "A1", "area_percent_of_strongest": 100, "kinetic_energy_and_motion": "N 99%"}, {"frequency_cm-1": 645, "symmetry": "B2", "area_percent_of_strongest": "<1", "kinetic_energy_and_motion": "N 94%; stretches Ge–N"}, {"frequency_cm-1": 652, "symmetry": "A2", "area_percent_of_strongest": "<1", "kinetic_energy_and_motion": "N 90%; stretches Ge–N"}, {"frequency_cm-1": 666, "symmetry": "B1", "area_percent_of_strongest": "<1", "kinetic_energy_and_motion": "N 91%; stretches Ge–N"}, {"frequency_cm-1": 719, "symmetry": "A1", "area_percent_of_strongest": 4, "kinetic_energy_and_motion": "N 91%; stretches Ge–N"}, {"frequency_cm-1": 735, "symmetry": "B1", "area_percent_of_strongest": "<1", "kinetic_energy_and_motion": "N 93%; stretches Ge–N"}, {"frequency_cm-1": 743, "symmetry": "A2", "area_percent_of_strongest": 3, "kinetic_energy_and_motion": "N 93%; stretches Ge–N"}, {"frequency_cm-1": 748, "symmetry": "B2", "area_percent_of_strongest": "<1", "kinetic_energy_and_motion": "N 94%; stretches Ge–N"}, {"frequency_cm-1": 758, "symmetry": "A1", "area_percent_of_strongest": 2, "kinetic_energy_and_motion": "N 93%; stretches Ge–N"}, {"frequency_cm-1": 774, "symmetry": "B2", "area_percent_of_strongest": "<1", "kinetic_energy_and_motion": "N 100%; stretches Ge–N"}, {"frequency_cm-1": 776, "symmetry": "A2", "area_percent_of_strongest": "<1", "kinetic_energy_and_motion": "N 95%; stretches Ge–N"}, {"frequency_cm-1": 785, "symmetry": "B1", "area_percent_of_strongest": "<1", "kinetic_energy_and_motion": "N 95%; stretches Ge–N"}], "optical_modes_by_where_symmetry_allows_them": {"Raman": "12A2", "Raman and infrared": "11A1 + 11B1 + 11B2"}, "mean_electronic_permittivity": 5.52}, "ground_state": {"method": "r²SCAN", "program": "dft", "energy_above_hull_meV_per_atom": 0, "magnetic_order": "none"}, "notes_on_the_results": {"notes": ["This crystal's measured lines, matched by symmetry and order, are from Blanton et al. (arXiv:1609.09535).", "In the vibration at 612 cm⁻¹, with the largest move of an atom taken as 0.1 Å, the first-order changes of length include +0.04 to +0.06 Å for Ge–N (1.85 to 1.87 Å long) and −0.07 to −0.04 Å for Zn–N (2.03 to 2.05 Å long).", "With a least direct gap of only 2.30 eV in r²SCAN, the Raman strengths are rough, and in our test a gap of 1.2 eV gave ZnO the wrong strongest line. They grow fast as a gap narrows, so any error in the gap shows in them, and a laser of 2.33 eV that is near the real gap, or above it, gives other strengths, by resonance.", "Polar modes are given at their transverse frequencies, with only the Raman area that is scattered within about 15 cm⁻¹ of those. Their longitudinal and oblique waves scatter at other frequencies, up to 822 cm⁻¹, and are left out of the lines, the total and the shares.", "A separate calculation of its harmonic spectrum, by frozen waves, found no imaginary mode at its own wavevectors."]}, "run_times": {"this_property": ["r²SCAN DFPT Γ-point phonons, permittivity and Born charges with their ground state (16 atoms, 96 k-points, further k-points of its own for the field's response): 2.3 min on 4 vCPUs (Intel Xeon 6975P-C).", "r²SCAN DFPT Raman tensors and χ⁽²⁾ with their ground state (16 atoms, 100 k-points, 294-point k-mesh for the density and further k-points of its own for the field's response): 2.8 min on 16 vCPUs (AMD EPYC).", "Together these used 54 vCPU-minutes."]}}